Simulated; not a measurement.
{"formula": "Sb2S3", "space_group": "Pnma", "property": "electric field gradients and quadrupole couplings", "method": {"name": "r²SCAN+rVV10", "program": "our DFT code", "known_error": "In our tests on 74 crystals, 83 quadrupole couplings of various elements lay typically 10% from the measured ones, and within 25% four times in five, though small ones can be far off."}, "notes": ["The gradients are for atoms at rest. Vzz is the tensor's principal value of largest size. A coupling is the size of eQVzz/h, for the isotope's tabulated quadrupole moment Q (Stone, IAEA, INDC(NDS)-0833, 2021). A site's number counts its element's sites in the structure's order.", "Spin–orbit coupling is left out, which can move the gradients at and beside Sb. In our tests it moved some heavy elements' by next to nothing, and Bi's in Bi₂Se₃ by over half.", "The remaining notes are on the crystal's structure and ground state.", "The gap in r²SCAN+rVV10 is typically 20 to 30% too narrow, by our tests."], "caution": "Some of these results are doubtful; see the notes after them.", "structure": {"cell": {"a": 11.479, "b": 3.842, "c": 11.214}, "sites": [["Sb", "4c", 0.0289, 0.25, 0.1732], ["Sb", "4c", 0.3526, 0.25, 0.965], ["S", "4c", 0.0496, 0.25, 0.6223], ["S", "4c", 0.2046, 0.25, 0.3091], ["S", "4c", 0.376, 0.25, 0.5608]], "relaxed_in": "r²SCAN+rVV10", "starting_structure": "a measured one from the Crystallography Open Database"}, "values": {"sites": {"Sb1": {"Vzz_1e21_V_per_m2": -17.5, "asymmetry": 0.36, "Vzz_axis": "at 44° to its shortest bond (to S)", "isotope": "121Sb", "quadrupole_coupling_size_MHz": 230, "highest_NQR_line_MHz": 67.5}, "Sb2": {"Vzz_1e21_V_per_m2": -20.9, "asymmetry": 0.04, "Vzz_axis": "at 12° to its shortest bond (to S)", "isotope": "121Sb", "quadrupole_coupling_size_MHz": 274, "highest_NQR_line_MHz": 82.1}, "S1": {"Vzz_1e21_V_per_m2": 7.2, "asymmetry": 0.65, "isotope": "33S", "quadrupole_coupling_size_MHz": 12.1, "highest_NQR_line_MHz": 6.45}, "S2": {"Vzz_1e21_V_per_m2": 5.12, "asymmetry": 0.85, "isotope": "33S", "quadrupole_coupling_size_MHz": 8.59, "highest_NQR_line_MHz": 4.78}, "S3": {"Vzz_1e21_V_per_m2": -13.4, "asymmetry": 0.43, "isotope": "33S", "quadrupole_coupling_size_MHz": 22.5, "highest_NQR_line_MHz": 11.6}}}, "ground_state": {"method": "r²SCAN+rVV10", "program": "our DFT code", "energy_above_hull_meV_per_atom": 0, "magnetic_order": "none"}, "notes_on_the_results": {"notes": ["By Löwdin's projections, Sb1's p orbital along the axis of Vzz holds 0.89 electrons, and the two across it 0.74 each on average; Sb2's p orbital along the axis of Vzz holds 0.87 electrons, and the two across it 0.74 each on average. These counts move charge from anions to cations, so they compare only between sites with like neighbours, and to about 0.03 electron. So small an imbalance says little about the gradient.", "Where the asymmetry is near 1, Vzz's sign and axis say little.", "The remaining notes are on the crystal's structure and ground state.", "Only estimates put some other structures of this formula higher, so one may still be lower. They rest partly on a stored DFT result in ABINIT's r²SCAN, shifted by a fit to the scale of our DFT code's r²SCAN+rVV10, and partly on a structure that a learned potential relaxed, and DFT didn't."]}, "run_times": {"this_property": ["Our DFT code, r²SCAN+rVV10 single point with electric field gradients (20 atoms, 90 k-points): 12 s on 16 vCPUs (AMD EPYC).", "Our DFT code, r²SCAN+rVV10 single point (20 atoms, 90 k-points): 19 s on 16 vCPUs (AMD EPYC).", "Together these used 8.3 vCPU-minutes."]}}